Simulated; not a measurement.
{"formula": "Pd3PtBi2", "space_group": "Immm", "property": "orbital make-up of the electronic states", "method": {"name": "r²SCAN, with Löwdin's projections of the states", "program": "our DFT code", "known_error": "In our tests on 61 crystals, our DFT code and VASP agreed within 0.05 eV on a centre and 1 point on a share nine times in ten, but another choice of orbitals often changes a share by 10 to 60% of itself, and typically moves a centre by 0.1 eV, or by 0.3 for an early metal's d and 0.7 for a metal's p."}, "notes": ["Our DFT code projects the states on free atoms' orbitals, made orthogonal by Löwdin's method, and our own script averages over energy, so counts and shares are approximate.", "A shell's centre is the mean energy of the middle 80% of its filled states, over all its element's atoms, and its marks are the means around their 10% and 90% points. Its count includes its share of the bonds, so a formally empty shell has one too.", "Energies are from the Fermi level, and states are counted down to −12 eV, or −17 for Bi 6s and Bi 6p. A shell may have gaps between its marks, so its centre is a mean and needn't be a level. Weight in a distant band can pull a mark far out, and the centre too.", "Densities of states are of both spins, and are converged to about 5%, except beside narrow peaks and in dips. Those at the Fermi level are averaged over about 0.1 eV, so beside a steep edge they take in its tail.", "The rest of the states lies in shells that aren't named, such as most elements' outer s, or in no orbital, as between the atoms. Most metals' empty p shells aren't projected on, so their neighbours' counts and shares take in part of that weight.", "These states are calculated without spin–orbit coupling, which would split Bi 6p and Pt 5d."], "values": {"filled_shells": {"Pd 4d": {"electrons_per_atom": 9.4, "centre_eV": -2.86, "lower_mark_eV": -4.8, "upper_mark_eV": -1.2}, "Pt 5d": {"electrons_per_atom": 9.1, "centre_eV": -3.03, "lower_mark_eV": -4.9, "upper_mark_eV": -1.0}, "Bi 6s": {"electrons_per_atom": 1.8, "centre_eV": -11.09, "lower_mark_eV": -12.3, "upper_mark_eV": -3.6}, "Bi 6p": {"electrons_per_atom": 3.0, "centre_eV": -3.81, "lower_mark_eV": -6.0, "upper_mark_eV": -0.7}}, "states_at_the_fermi_level_per_eV_per_atom": 0.59, "mean_states_per_eV_per_atom_in_ranges_from_the_fermi_level": {"−1.5 to 0 eV": 0.85, "−0.3 to 0 eV": 0.51, "0 to 0.3 eV": 0.5, "0 to 1.5 eV": 0.45}, "shares_at_the_fermi_level_percent": {"Pd 4d": 38, "Bi 6p": 29, "Pt 5d": 19, "Bi 6s": 4, "the rest": 11}, "states_at_the_fermi_level_per_eV_per_atom_of_its_element": {"Pd 4d": 0.44, "Pt 5d": 0.66, "Bi 6s": 0.062, "Bi 6p": 0.52}}, "structure": {"cell": {"a": 4.057, "b": 4.123, "c": 13.796}, "sites": [["Pd", "2a", 0, 0, 0], ["Pd", "4j", 0.5, 0, 0.139], ["Pt", "2c", 0.5, 0.5, 0], ["Bi", "4j", 0.5, 0, 0.3443]], "relaxed_in": "r²SCAN", "starting_structure": "a calculated one from the Alexandria database"}, "ground_state": {"method": "r²SCAN", "program": "our DFT code", "energy_above_hull_meV_per_atom": 62, "magnetic_order": "none"}, "notes_on_the_results": {"notes": ["Within 1.5 eV of the Fermi level the density of states, per eV and atom and averaged over about 0.1 eV, is highest (1.68) at the lower end of that range. Within 1.5 eV of the Fermi level it is lowest (0.38) at the upper end of that range."]}, "run_times": {"this_property": ["Our DFT code, r²SCAN single point with density of states (6 atoms, 9×9×9 k-mesh, 17×17×17 k-mesh for the density of states): 29 s on 16 vCPUs (AMD EPYC)."]}}